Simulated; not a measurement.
{"formula": "WMoSe4", "space_group": "P-6m2", "property": "Pockels effect", "method": {"name": "r²SCAN perturbation theory for χ⁽²⁾, the Raman tensors and the Born charges, and r²SCAN+rVV10 finite displacements for the vibrations at Γ, in a clamped cell at 0 K and at low optical frequency", "program": "The DFT code, with our own scripts for combining those by Veithen, Gonze and Ghosez's formula", "known_error": "In our tests on three crystals whose gaps in r²SCAN are under 1.5 eV, CdSe's r was 0.9 times the measured one, GaAs's 1.4 times, and CuCl's had the wrong sign."}, "notes": ["r is in Voigt's notation, with x along a and z along c. Symmetry gives the entries that aren't listed, and all change sign in the inverted crystal.", "Each largest value is over all polarisations of the light and directions of the field. The field's sense, which isn't given, is the one that makes r positive, and its parts' signs follow that.", "A field E changes the refractive index n by −n³rE/2.", "The values leave out spin–orbit coupling."], "caution": "The crystal's structure or ground state is in some doubt; see the notes after the results.", "structure": {"cell": {"a": 3.302, "c": 13.122}, "sites": [["W", "1a", 0, 0, 0], ["Mo", "1d", "1/3", "2/3", 0.5], ["Se", "2g", 0, 0, 0.3736], ["Se", "2h", "1/3", "2/3", 0.1269]], "relaxed_in": "r²SCAN+rVV10", "starting_structure": "a calculated one from the Alexandria database"}, "values": {"largest_r_pm_per_V": 0.19, "largest_n3r_pm_per_V": 11.0, "largest_n3r_over_the_permittivity_along_the_field_pm_per_V": 0.72, "of_the_largest_r": {"light_polarised": "along a", "field": "at θ = 90° from z and φ = 90° from x", "electrons_part_pm_per_V": 0.21, "ions_part_pm_per_V": -0.02, "clamped_permittivity_along_the_field": 15.5, "vibrations_that_give_most": [{"frequency_cm-1": 287, "part_pm_per_V": -0.07, "kinetic_energy": "62% on Mo and 38% on Se"}, {"frequency_cm-1": 248, "part_pm_per_V": 0.05, "kinetic_energy": "54% on Se and 46% on W"}]}, "of_the_largest_n3r_over_the_permittivity": {"light_polarised": "along a", "field": "at θ = 59° from z and φ = 90° from x", "refractive_index": 3.897, "r_pm_per_V": 0.16, "electrons_part_pm_per_V": 0.18, "ions_part_pm_per_V": -0.02, "clamped_permittivity_along_the_field": 13.2, "vibrations_that_give_most": [{"frequency_cm-1": 287, "part_pm_per_V": -0.06, "kinetic_energy": "62% on Mo and 38% on Se"}, {"frequency_cm-1": 248, "part_pm_per_V": 0.04, "kinetic_energy": "54% on Se and 46% on W"}]}, "r_pm_per_V": {"r22": 0.19}, "electrons_parts_pm_per_V": {"r22": 0.21}, "ions_parts_pm_per_V": {"r22": -0.02}, "refractive_indices_for_light_polarised": {"across c": 3.897, "along c": 2.557}}, "ground_state": {"method": "r²SCAN+rVV10", "program": "dft", "energy_above_hull_meV_per_atom": 1, "magnetic_order": "none"}, "notes_on_the_results": {"notes": ["The electrons' response keeps r²SCAN's own gap, which is about 1.2 eV on its k-mesh, though a mesh can miss the band edges. The cell is clamped, as above its acoustic resonances, so the part that a piezoelectric strain adds is left out.", "The product n³r is largest for about the same light and field as r.", "The remaining notes are on the crystal's structure and ground state.", "At its size, the gap in r²SCAN+rVV10 is typically 20 to 40% too narrow, by our tests, and can be under half the real one."]}, "run_times": {"this_property": ["r²SCAN DFPT Raman tensors and χ⁽²⁾ with their ground state (6 atoms, 98 k-points, 784-point k-mesh for the density and further k-points of its own for the field's response): 3.1 min on 16 vCPUs (AMD EPYC).", "r²SCAN+rVV10 finite-difference Γ-point phonons with their ground state (6 atoms, 300 k-points): 36 s on 16 vCPUs (AMD EPYC).", "r²SCAN DFPT permittivity and Born charges with their ground state (6 atoms, 300 k-points, further k-points of its own for the field's response): 19 s on 16 vCPUs (AMD EPYC).", "Together these used 64 vCPU-minutes."]}}